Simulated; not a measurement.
{"formula": "NaYCu2P2", "space_group": "P-3m1", "property": "band gap", "method": {"name": "HSE06, without phonons or spin–orbit coupling", "program": "dft", "known_error": "In our tests HSE06 closed several narrow gaps, of up to 0.3 eV, and an optical one of 0.75 eV. A zero can also be false where the real crystal has a lower symmetry."}, "structure": {"cell": {"a": 3.967, "c": 7.889}, "sites": [["Na", "1a", 0, 0, 0], ["Y", "1b", 0, 0, 0.5], ["Cu", "2d", "1/3", "2/3", 0.2561], ["P", "2d", "1/3", "2/3", 0.7293]], "relaxed_in": "r²SCAN", "starting_structure": "a calculated one, made by putting other elements into a structure from the Materials Project or the Crystallography Open Database and relaxing it with the learned potential PET-OMat"}, "values": {"band_gap_eV": 0.0}, "ground_state": {"method": "r²SCAN", "program": "dft", "energy_above_hull_meV_per_atom": 0, "band_gap_eV": 0.0, "magnetic_order": "none"}, "run_times": {"this_property": ["HSE06 single point with band energies (6 atoms, 196 k-points, bands at 1 k-point): 17 s on 16 vCPUs (Intel Xeon)."]}}